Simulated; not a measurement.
{"formula": "ZnCoFe4O8", "space_group": "R3m", "property": "a calculation that gave no result", "of": {"calculation": "magnetocrystalline anisotropy", "settings": {"functional": "r2SCAN", "self-consistent": false}}, "method": {"name": "magnetocrystalline anisotropy, for the crystal as relaxed in r²SCAN+U (U = 2.3 eV on Co and 2.5 eV on Fe)", "program": "dft"}, "notes": ["The remaining notes are on the crystal's structure and ground state.", "In our tests on oxides, the gap in r²SCAN with a U missed measured ones by 0.5 eV on average, and was about as often too wide as too narrow.", "r²SCAN+U can choose the wrong magnetic order, or give one to a crystal that really has none."], "caution": "The crystal's structure or ground state is in some doubt; see the notes after the results.", "structure": {"cell": {"a": 5.962, "c": 14.606}, "sites": [["Zn", "3a", 0, 0, 0], ["Co", "3a", 0, 0, 0.3766], ["Fe", "3a", 0, 0, 0.6218], ["Fe", "9b", 0.169, 0.831, 0.8318], ["O", "3a", 0, 0, 0.2413], ["O", "3a", 0, 0, 0.754], ["O", "9b", 0.1558, 0.8442, 0.0896], ["O", "9b", 0.1733, 0.8267, 0.5772]], "relaxed_in": "r²SCAN+U (U = 2.3 eV on Co and 2.5 eV on Fe)", "starting_structure": "a calculated one from the Materials Project"}, "ground_state": {"method": "r²SCAN+U", "program": "dft", "energy_above_hull_meV_per_atom": 24, "magnetic_order": "ferrimagnetic"}, "notes_on_the_results": {"notes": ["The anisotropy is not settled, since the spins' response to spin–orbit coupling comes out unstable. An unstable response may be the method's fault, or the calculated collinear order may be no minimum.", "The remaining notes are on the crystal's structure and ground state.", "Another structure of this formula, one from the Materials Project in space group F-43m, lies 18 meV per atom below the crystal."]}, "run_times": {"this_calculation": ["r²SCAN single point with force-theorem magnetic anisotropy, stopped by an error, 3 runs (14 atoms, 4×4×4 k-mesh, spin-polarised): 25 to 28 s each on 16 vCPUs, summing to 80 s."]}}